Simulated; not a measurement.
{"formula": "Mg3PdAl3Sn2", "space_group": "P-62m", "property": "electric field gradients and quadrupole couplings", "method": {"name": "r²SCAN", "program": "our DFT code", "known_error": "In our tests on 74 crystals, 83 quadrupole couplings of various elements lay typically 10% from the measured ones, and within 25% four times in five, though small ones can be far off."}, "notes": ["The gradients are for atoms at rest. Vzz is the tensor's principal value of largest size. A coupling is the size of eQVzz/h, for the isotope's tabulated quadrupole moment Q (Stone, IAEA, INDC(NDS)-0833, 2021).", "Spin–orbit coupling is left out, which can move the gradients at and beside Sn. In our tests it moved some heavy elements' by next to nothing, and Bi's in Bi₂Se₃ by over half.", "The gradient at Pd is what is left of large parts that cancel. In our repeats of gradients over 0.3 × 10²¹ V/m² that passed our other checks, our DFT code's and VASP's sizes differed by over a quarter at 3 of 36 sites of Pd and 12 of 55 of Pt.", "The remaining notes are on the crystal's structure and ground state.", "r²SCAN puts grey tin, the reference for Sn, about 0.1 eV per atom too far below white tin, the metal (against the real difference in Mehl et al., arXiv:2010.07168). So a metal's formation energy can be about 0.1 eV too high for each Sn atom, as our fit to measured intermetallics also finds, with a wide scatter. That changes its energy above the hull only where elemental Sn is a competing phase."], "caution": "Some of these results are doubtful; see the notes after them.", "values": {"sites": {"Mg": {"Vzz_1e21_V_per_m2": -0.87, "asymmetry": 0.17, "isotope": "25Mg", "quadrupole_coupling_size_MHz": 4.18, "highest_NQR_line_MHz": 1.25}, "Pd": {"Vzz_1e21_V_per_m2": 2.13, "asymmetry": 0.0, "isotope": "105Pd", "quadrupole_coupling_size_MHz": 34.0, "highest_NQR_line_MHz": 10.2}, "Al": {"Vzz_1e21_V_per_m2": -1.57, "asymmetry": 0.48, "Vzz_axis": "along c", "isotope": "27Al", "quadrupole_coupling_size_MHz": 5.55, "highest_NQR_line_MHz": 1.6}, "Sn": {"Vzz_1e21_V_per_m2": 0.33, "asymmetry": 0.0}}}, "structure": {"cell": {"a": 7.115, "c": 4.096}, "sites": [["Mg", "3f", 0.376, 0, 0], ["Pd", "1a", 0, 0, 0], ["Al", "3g", 0.772, 0, 0.5], ["Sn", "2d", "1/3", "2/3", 0.5]], "relaxed_in": "r²SCAN", "starting_structure": "a guess, made by putting other elements into a known structure and scaling its cell"}, "ground_state": {"method": "r²SCAN", "program": "our DFT code", "energy_above_hull_meV_per_atom": 65, "magnetic_order": "none"}, "notes_on_the_results": {"notes": ["By Löwdin's projections, Al's p orbital along the axis of Vzz holds 1.00 electrons, and the two across it 0.76 each on average. These counts move charge from anions to cations, so they compare only between sites with like neighbours, and to about 0.03 electron. In our tests such counts followed large changes of a gradient, but not always those of about 10%.", "At Mg, Pd and Sn, a coarser mesh of k-points may change the gradient by up to a quarter, or by 0.04 × 10²¹ V/m² where it is small."]}, "run_times": {"this_property": ["Our DFT code, r²SCAN single point with electric field gradients (9 atoms, 2,880 k-points): 19 s on 16 vCPUs (AMD EPYC).", "Our DFT code, r²SCAN single point with electric field gradients (9 atoms, 1,296 k-points): 21 s on 4 vCPUs (AMD EPYC).", "Our DFT code, r²SCAN single point (9 atoms, 588 k-points): 18 s on 4 vCPUs (AMD EPYC).", "Together these used 7.7 vCPU-minutes."]}}